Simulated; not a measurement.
{"formula": "Ba2ZnP2", "space_group": "Ibam", "property": "quasiparticle band gap", "method": {"name": "G₀W₀ from r²SCAN, without phonons or spin–orbit coupling, but for the values that name the coupling", "program": "dft", "known_error": "In our tests on 44 semiconductors without heavy atoms, none an oxide, G₀W₀ from r²SCAN missed the measured band gap by 0.15 eV on average, and was more often too wide."}, "notes": ["For the gap with spin–orbit coupling, each band edge is moved as the coupling moves it in r²SCAN.", "The DFT code gives the quasiparticle levels, and our own scripts extrapolate them in plane waves and k-points and interpolate them onto a denser mesh of k-points.", "Coordinates of k are in the reciprocal axes of the conventional cell."], "values": {"band_gap_eV": 1.36, "gap_type": "indirect", "valence_top_at": "zone-boundary point k = (0.5, 0.5, 0)", "conduction_bottom_at": "zone-boundary point k = (0, 1, 0)", "least_direct_gap_eV": 1.54, "least_direct_gap_at": "zone-boundary point k = (0, 1, 0)", "numerical_error_eV": 0.06, "quasiparticle_weight_at_valence_top": 0.75, "quasiparticle_weight_at_conduction_bottom": 0.78, "gap_between_the_same_states_in_r²SCAN_eV": 0.89, "gap_between_the_same_states_with_bare_exchange_eV": 6.0, "band_gap_with_spin_orbit_eV": 1.36, "least_direct_gap_with_spin_orbit_eV": 1.51}, "structure": {"cell": {"a": 6.747, "b": 13.142, "c": 6.366}, "sites": [["Ba", "8j", 0.1922, 0.36, 0], ["Zn", "4a", 0, 0, 0.25], ["P", "8j", 0.1978, 0.1052, 0]], "relaxed_in": "r²SCAN+rVV10", "starting_structure": "a calculated one, made by putting other elements into a structure from the Materials Project or the Crystallography Open Database and relaxing it with the learned potential PET-OMat"}, "ground_state": {"method": "r²SCAN+rVV10", "program": "dft", "energy_above_hull_meV_per_atom": 0, "band_gap_eV": 0.84, "magnetic_order": "none"}, "notes_on_the_results": {"notes": ["G₀W₀ starts from r²SCAN without rVV10, whose gap on this structure is 0.88 eV.", "On 64 k-points, with the screening and the empty bands cut off at 100 eV, G₀W₀'s gap is an unconverged 1.25 eV. Extrapolating the mesh, from 27 and 64 points, changes that by 0.00 eV. Extrapolating the basis, by runs with harder PAW files and cutoffs of up to 260 eV on a coarser mesh, and by a remainder that is fitted to higher cutoffs in small cells, changes it by +0.11 eV. The numerical error is about ±0.06 eV, mostly from the basis.", "Spin–orbit coupling changes r²SCAN's gap by under 0.02 eV."]}, "run_times": {"this_property": ["G₀W₀@r²SCAN quasiparticle energies with their ground state, 3 runs (10 atoms): from 20 s (3×3×3 k-mesh, 683 bands, 100 eV screening cutoff) to 58 s (4 k-points, 2,737 bands, 260 eV screening cutoff) on 16 vCPUs, summing to 1.8 min.", "G₀W₀@r²SCAN quasiparticle energies with their ground state, 3 runs (10 atoms, 4 k-points): from 17 s (683 bands, 100 eV screening cutoff) to 1.8 min (1,408 bands, 165 eV screening cutoff) on 4 vCPUs (Intel Xeon), summing to 2.8 min.", "r²SCAN+rVV10 single point with band energies, 2 runs (10 atoms, 75 k-points): 11 s (bands at 2 k-points) and 19 s (bands at 16 k-points) on 4 vCPUs (Intel Xeon).", "r²SCAN single point, 2 runs (10 atoms): 6 s (32 k-points) and 11 s (128 k-points) on 4 vCPUs (AMD EPYC).", "r²SCAN single point with band energies (10 atoms, 75 k-points, bands at 95 k-points): 10 s on 16 vCPUs (AMD EPYC).", "r²SCAN single point with band energies (10 atoms, 75 k-points, bands at 11 k-points): 8 s on 4 vCPUs (AMD EPYC).", "r²SCAN+SOC single point with band energies (10 atoms, 48 k-points, with a search for the band edges over many further k-points): 15 s on 16 vCPUs (Intel Xeon).", "r²SCAN single point with band energies (10 atoms, 75 k-points, bands at 2 k-points): 14 s on 4 vCPUs (Intel Xeon).", "Together these used 51 vCPU-minutes."]}}